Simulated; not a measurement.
{"series": "on β-Si₃N₄(0001) with 6.0 NH₂ and 6.0 NH per nm²: first MoCl₅ binds at N–H and loses Cl as HCl; and in this step HY replaces the grafted group's Cl with Y, releasing HCl", "what_changes": "the molecule HY", "about": "These values are gathered from the members' own records, and the series may have further members that aren't given here. A pair of members is compared in the methods that have both. The methods disagree on it if two put it in opposite orders, each by more than any stated margin, and it's otherwise too close to tell if one is within that margin. Signs are counted likewise. A percentage is null where the mean size is within the margin. Agreement between methods doesn't show that they're right.", "quantities": [{"quantity": "the barrier from the lowest earlier minimum on the surface to the saddle, in eV", "methods_and_checks": ["Plane-wave PAW DFT on slabs in the DFT code, with no zero-point terms. A learned potential proposed the structures, r²SCAN+rVV10 converged them, and any other method is a single point on those. This sort of step missed our check against measurements. Against 4 measured apparent activation energies, of silanes with silica's OH and of water with Al–CH₃, with zero-point terms added, r²SCAN+rVV10 was off by 0.27 eV on average (31% of their mean size), and too low in 2. On the same structures the error was 0.26 eV (30%) in HSE06-D3(BJ), 0.28 eV (33%) in rev-vdW-DF2, 0.48 eV (56%) in RPBE. Of 5 differences over 0.3 eV between those cases, r²SCAN+rVV10 had the right sign in 3, and was off by 0.45 eV (55%) on average. One reference was measured in supercritical CO₂, and one is our slope through two measured rates. No barrier of a metal precursor, or on a nitride, was checked. As a rough test of energies, one molecule's ligand exchanges in r²SCAN+rVV10 released this share of a whole cycle's measured heat, which includes the film's condensation: 72% for Al₂O₃. RPBE has no dispersion term, so can put a state that dispersion binds, as it does a large adsorbed molecule, far too high. The methods' agreement is therefore also counted without it."], "members": [{"member": "NH₃", "note": "Its own record lists a doubt.", "r²SCAN+rVV10": 1.37, "HSE06-D3(BJ)": 1.33, "rev-vdW-DF2": 1.29, "RPBE": 1.09, "ωB97M-V": 1.38}, {"member": "N₂H₄", "note": "Its own record lists a doubt. Its saddle is very loose, or another motion's.", "r²SCAN+rVV10": 1.2, "HSE06-D3(BJ)": 1.19, "rev-vdW-DF2": 1.1, "RPBE": 1.01, "ωB97M-V": 1.21}], "agreement": {"margin": 0.03, "all methods but RPBE": {"on_each_member's_sign": {"agree": 2, "disagree": 0}, "on_each_pair's_order": {"agree": 1, "disagree": 0}}, "all methods": {"on_each_member's_sign": {"agree": 2, "disagree": 0}, "on_each_pair's_order": {"agree": 1, "disagree": 0}}, "HSE06-D3(BJ) against r²SCAN+rVV10": {"on_each_member's_sign": {"agree": 2, "disagree": 0}, "on_each_pair's_order": {"agree": 1, "disagree": 0}, "mean_difference": -0.025, "mean_absolute_difference_as_percent_of_the_mean_size": 1.9, "mean_absolute_difference_in_changes_between_members_as_percent_of_their_mean_size": 17.6}, "rev-vdW-DF2 against r²SCAN+rVV10": {"on_each_member's_sign": {"agree": 2, "disagree": 0}, "on_each_pair's_order": {"agree": 1, "disagree": 0}, "mean_difference": -0.09, "mean_absolute_difference_as_percent_of_the_mean_size": 7.0, "mean_absolute_difference_in_changes_between_members_as_percent_of_their_mean_size": 11.8}, "ωB97M-V against r²SCAN+rVV10": {"on_each_member's_sign": {"agree": 2, "disagree": 0}, "on_each_pair's_order": {"agree": 1, "disagree": 0}, "mean_difference": 0.01, "mean_absolute_difference_as_percent_of_the_mean_size": 0.8, "mean_absolute_difference_in_changes_between_members_as_percent_of_their_mean_size": 0.0}, "RPBE against r²SCAN+rVV10": {"on_each_member's_sign": {"agree": 2, "disagree": 0}, "on_each_pair's_order": {"agree": 1, "disagree": 0}, "mean_difference": -0.235, "mean_absolute_difference_as_percent_of_the_mean_size": 18.3, "mean_absolute_difference_in_changes_between_members_as_percent_of_their_mean_size": 52.9}}}, {"quantity": "the largest rise on the whole way from the reactants to the products, any desorption included, in eV", "methods_and_checks": ["Plane-wave PAW DFT on slabs in the DFT code, with no zero-point terms. A learned potential proposed the structures, r²SCAN+rVV10 converged them, and any other method is a single point on those. This sort of step missed our check against measurements. Against 4 measured apparent activation energies, of silanes with silica's OH and of water with Al–CH₃, with zero-point terms added, r²SCAN+rVV10 was off by 0.27 eV on average (31% of their mean size), and too low in 2. On the same structures the error was 0.26 eV (30%) in HSE06-D3(BJ), 0.28 eV (33%) in rev-vdW-DF2, 0.48 eV (56%) in RPBE. Of 5 differences over 0.3 eV between those cases, r²SCAN+rVV10 had the right sign in 3, and was off by 0.45 eV (55%) on average. One reference was measured in supercritical CO₂, and one is our slope through two measured rates. No barrier of a metal precursor, or on a nitride, was checked. As a rough test of energies, one molecule's ligand exchanges in r²SCAN+rVV10 released this share of a whole cycle's measured heat, which includes the film's condensation: 72% for Al₂O₃. RPBE has no dispersion term, so can put a state that dispersion binds, as it does a large adsorbed molecule, far too high. The methods' agreement is therefore also counted without it."], "members": [{"member": "NH₃", "note": "Its own record lists a doubt.", "r²SCAN+rVV10": 1.59, "HSE06-D3(BJ)": 1.55, "rev-vdW-DF2": 1.45, "RPBE": 1.09, "ωB97M-V": 1.59}, {"member": "N₂H₄", "note": "Its own record lists a doubt.", "r²SCAN+rVV10": 1.59, "HSE06-D3(BJ)": 1.58, "rev-vdW-DF2": 1.44, "RPBE": 1.05, "ωB97M-V": 1.58}], "agreement": {"margin": 0.03, "all methods but RPBE": {"on_each_member's_sign": {"agree": 2, "disagree": 0}, "on_each_pair's_order": {"agree": 0, "disagree": 0, "too_close_to_tell": 1}}, "all methods": {"on_each_member's_sign": {"agree": 2, "disagree": 0}, "on_each_pair's_order": {"agree": 0, "disagree": 0, "too_close_to_tell": 1}}, "HSE06-D3(BJ) against r²SCAN+rVV10": {"on_each_member's_sign": {"agree": 2, "disagree": 0}, "on_each_pair's_order": {"agree": 0, "disagree": 0, "too_close_to_tell": 1}, "mean_difference": -0.025, "mean_absolute_difference_as_percent_of_the_mean_size": 1.6, "mean_absolute_difference_in_changes_between_members_as_percent_of_their_mean_size": null}, "rev-vdW-DF2 against r²SCAN+rVV10": {"on_each_member's_sign": {"agree": 2, "disagree": 0}, "on_each_pair's_order": {"agree": 0, "disagree": 0, "too_close_to_tell": 1}, "mean_difference": -0.145, "mean_absolute_difference_as_percent_of_the_mean_size": 9.1, "mean_absolute_difference_in_changes_between_members_as_percent_of_their_mean_size": null}, "ωB97M-V against r²SCAN+rVV10": {"on_each_member's_sign": {"agree": 2, "disagree": 0}, "on_each_pair's_order": {"agree": 0, "disagree": 0, "too_close_to_tell": 1}, "mean_difference": -0.005, "mean_absolute_difference_as_percent_of_the_mean_size": 0.3, "mean_absolute_difference_in_changes_between_members_as_percent_of_their_mean_size": null}, "RPBE against r²SCAN+rVV10": {"on_each_member's_sign": {"agree": 2, "disagree": 0}, "on_each_pair's_order": {"agree": 0, "disagree": 0, "too_close_to_tell": 1}, "mean_difference": -0.52, "mean_absolute_difference_as_percent_of_the_mean_size": 32.7, "mean_absolute_difference_in_changes_between_members_as_percent_of_their_mean_size": null}}}, {"quantity": "the saddle's energy from the gas, in eV", "methods_and_checks": ["Plane-wave PAW DFT on slabs in the DFT code, with no zero-point terms. A learned potential proposed the structures, r²SCAN+rVV10 converged them, and any other method is a single point on those. This sort of step missed our check against measurements. Against 4 measured apparent activation energies, of silanes with silica's OH and of water with Al–CH₃, with zero-point terms added, r²SCAN+rVV10 was off by 0.27 eV on average (31% of their mean size), and too low in 2. On the same structures the error was 0.26 eV (30%) in HSE06-D3(BJ), 0.28 eV (33%) in rev-vdW-DF2, 0.48 eV (56%) in RPBE. Of 5 differences over 0.3 eV between those cases, r²SCAN+rVV10 had the right sign in 3, and was off by 0.45 eV (55%) on average. One reference was measured in supercritical CO₂, and one is our slope through two measured rates. No barrier of a metal precursor, or on a nitride, was checked. As a rough test of energies, one molecule's ligand exchanges in r²SCAN+rVV10 released this share of a whole cycle's measured heat, which includes the film's condensation: 72% for Al₂O₃. RPBE has no dispersion term, so can put a state that dispersion binds, as it does a large adsorbed molecule, far too high. The methods' agreement is therefore also counted without it."], "members": [{"member": "NH₃", "note": "Its own record lists a doubt.", "r²SCAN+rVV10": 0.46, "HSE06-D3(BJ)": 0.49, "rev-vdW-DF2": 0.48, "RPBE": 0.74, "ωB97M-V": 0.47}, {"member": "N₂H₄", "note": "Its own record lists a doubt. Its saddle is very loose, or another motion's.", "r²SCAN+rVV10": 0.16, "HSE06-D3(BJ)": 0.27, "rev-vdW-DF2": 0.18, "RPBE": 0.65, "ωB97M-V": 0.22}], "agreement": {"margin": 0.03, "all methods but RPBE": {"on_each_member's_sign": {"agree": 2, "disagree": 0}, "on_each_pair's_order": {"agree": 1, "disagree": 0}}, "all methods": {"on_each_member's_sign": {"agree": 2, "disagree": 0}, "on_each_pair's_order": {"agree": 1, "disagree": 0}}, "HSE06-D3(BJ) against r²SCAN+rVV10": {"on_each_member's_sign": {"agree": 2, "disagree": 0}, "on_each_pair's_order": {"agree": 1, "disagree": 0}, "mean_difference": 0.07, "mean_absolute_difference_as_percent_of_the_mean_size": 22.6, "mean_absolute_difference_in_changes_between_members_as_percent_of_their_mean_size": 26.7}, "rev-vdW-DF2 against r²SCAN+rVV10": {"on_each_member's_sign": {"agree": 2, "disagree": 0}, "on_each_pair's_order": {"agree": 1, "disagree": 0}, "mean_difference": 0.02, "mean_absolute_difference_as_percent_of_the_mean_size": 6.5, "mean_absolute_difference_in_changes_between_members_as_percent_of_their_mean_size": 0.0}, "ωB97M-V against r²SCAN+rVV10": {"on_each_member's_sign": {"agree": 2, "disagree": 0}, "on_each_pair's_order": {"agree": 1, "disagree": 0}, "mean_difference": 0.035, "mean_absolute_difference_as_percent_of_the_mean_size": 11.3, "mean_absolute_difference_in_changes_between_members_as_percent_of_their_mean_size": 16.7}, "RPBE against r²SCAN+rVV10": {"on_each_member's_sign": {"agree": 2, "disagree": 0}, "on_each_pair's_order": {"agree": 1, "disagree": 0}, "mean_difference": 0.385, "mean_absolute_difference_as_percent_of_the_mean_size": 124.2, "mean_absolute_difference_in_changes_between_members_as_percent_of_their_mean_size": 70.0}}}, {"quantity": "the adsorption energy, in eV", "methods_and_checks": ["Plane-wave PAW DFT on slabs in the DFT code, with no zero-point terms. A learned potential proposed the structures, r²SCAN+rVV10 converged them, and any other method is a single point on those. This sort of step missed our check against measurements. Against 4 measured apparent activation energies, of silanes with silica's OH and of water with Al–CH₃, with zero-point terms added, r²SCAN+rVV10 was off by 0.27 eV on average (31% of their mean size), and too low in 2. On the same structures the error was 0.26 eV (30%) in HSE06-D3(BJ), 0.28 eV (33%) in rev-vdW-DF2, 0.48 eV (56%) in RPBE. Of 5 differences over 0.3 eV between those cases, r²SCAN+rVV10 had the right sign in 3, and was off by 0.45 eV (55%) on average. One reference was measured in supercritical CO₂, and one is our slope through two measured rates. No barrier of a metal precursor, or on a nitride, was checked. As a rough test of energies, one molecule's ligand exchanges in r²SCAN+rVV10 released this share of a whole cycle's measured heat, which includes the film's condensation: 72% for Al₂O₃. RPBE has no dispersion term, so can put a state that dispersion binds, as it does a large adsorbed molecule, far too high. The methods' agreement is therefore also counted without it."], "members": [{"member": "NH₃", "note": "Its own record lists a doubt.", "r²SCAN+rVV10": -0.91, "HSE06-D3(BJ)": -0.83, "rev-vdW-DF2": -0.8, "RPBE": -0.36, "ωB97M-V": -0.91}, {"member": "N₂H₄", "note": "Its own record lists a doubt.", "r²SCAN+rVV10": -1.04, "HSE06-D3(BJ)": -0.93, "rev-vdW-DF2": -0.93, "RPBE": -0.37, "ωB97M-V": -0.99}], "agreement": {"margin": 0.03, "all methods but RPBE": {"on_each_member's_sign": {"agree": 2, "disagree": 0}, "on_each_pair's_order": {"agree": 1, "disagree": 0}}, "all methods": {"on_each_member's_sign": {"agree": 2, "disagree": 0}, "on_each_pair's_order": {"agree": 0, "disagree": 0, "too_close_to_tell": 1}}, "HSE06-D3(BJ) against r²SCAN+rVV10": {"on_each_member's_sign": {"agree": 2, "disagree": 0}, "on_each_pair's_order": {"agree": 1, "disagree": 0}, "mean_difference": 0.095, "mean_absolute_difference_as_percent_of_the_mean_size": 9.7, "mean_absolute_difference_in_changes_between_members_as_percent_of_their_mean_size": 23.1}, "rev-vdW-DF2 against r²SCAN+rVV10": {"on_each_member's_sign": {"agree": 2, "disagree": 0}, "on_each_pair's_order": {"agree": 1, "disagree": 0}, "mean_difference": 0.11, "mean_absolute_difference_as_percent_of_the_mean_size": 11.3, "mean_absolute_difference_in_changes_between_members_as_percent_of_their_mean_size": 0.0}, "ωB97M-V against r²SCAN+rVV10": {"on_each_member's_sign": {"agree": 2, "disagree": 0}, "on_each_pair's_order": {"agree": 1, "disagree": 0}, "mean_difference": 0.025, "mean_absolute_difference_as_percent_of_the_mean_size": 2.6, "mean_absolute_difference_in_changes_between_members_as_percent_of_their_mean_size": 38.5}, "RPBE against r²SCAN+rVV10": {"on_each_member's_sign": {"agree": 2, "disagree": 0}, "on_each_pair's_order": {"agree": 0, "disagree": 0, "too_close_to_tell": 1}, "mean_difference": 0.61, "mean_absolute_difference_as_percent_of_the_mean_size": 62.6, "mean_absolute_difference_in_changes_between_members_as_percent_of_their_mean_size": 92.3}}}, {"quantity": "the reaction energy, in eV", "methods_and_checks": ["Plane-wave PAW DFT on slabs in the DFT code, with no zero-point terms. A learned potential proposed the structures, r²SCAN+rVV10 converged them, and any other method is a single point on those. This sort of step missed our check against measurements. Against 4 measured apparent activation energies, of silanes with silica's OH and of water with Al–CH₃, with zero-point terms added, r²SCAN+rVV10 was off by 0.27 eV on average (31% of their mean size), and too low in 2. On the same structures the error was 0.26 eV (30%) in HSE06-D3(BJ), 0.28 eV (33%) in rev-vdW-DF2, 0.48 eV (56%) in RPBE. Of 5 differences over 0.3 eV between those cases, r²SCAN+rVV10 had the right sign in 3, and was off by 0.45 eV (55%) on average. One reference was measured in supercritical CO₂, and one is our slope through two measured rates. No barrier of a metal precursor, or on a nitride, was checked. As a rough test of energies, one molecule's ligand exchanges in r²SCAN+rVV10 released this share of a whole cycle's measured heat, which includes the film's condensation: 72% for Al₂O₃. RPBE has no dispersion term, so can put a state that dispersion binds, as it does a large adsorbed molecule, far too high. The methods' agreement is therefore also counted without it."], "members": [{"member": "NH₃", "note": "Its own record lists a doubt.", "r²SCAN+rVV10": 0.69, "HSE06-D3(BJ)": 0.71, "rev-vdW-DF2": 0.65, "RPBE": 0.63, "ωB97M-V": 0.68}, {"member": "N₂H₄", "note": "Its own record lists a doubt.", "r²SCAN+rVV10": 0.41, "HSE06-D3(BJ)": 0.49, "rev-vdW-DF2": 0.36, "RPBE": 0.51, "ωB97M-V": 0.54}], "agreement": {"margin": 0.03, "all methods but RPBE": {"on_each_member's_sign": {"agree": 2, "disagree": 0}, "on_each_pair's_order": {"agree": 1, "disagree": 0}}, "all methods": {"on_each_member's_sign": {"agree": 2, "disagree": 0}, "on_each_pair's_order": {"agree": 1, "disagree": 0}}, "HSE06-D3(BJ) against r²SCAN+rVV10": {"on_each_member's_sign": {"agree": 2, "disagree": 0}, "on_each_pair's_order": {"agree": 1, "disagree": 0}, "mean_difference": 0.05, "mean_absolute_difference_as_percent_of_the_mean_size": 9.1, "mean_absolute_difference_in_changes_between_members_as_percent_of_their_mean_size": 21.4}, "rev-vdW-DF2 against r²SCAN+rVV10": {"on_each_member's_sign": {"agree": 2, "disagree": 0}, "on_each_pair's_order": {"agree": 1, "disagree": 0}, "mean_difference": -0.045, "mean_absolute_difference_as_percent_of_the_mean_size": 8.2, "mean_absolute_difference_in_changes_between_members_as_percent_of_their_mean_size": 3.6}, "ωB97M-V against r²SCAN+rVV10": {"on_each_member's_sign": {"agree": 2, "disagree": 0}, "on_each_pair's_order": {"agree": 1, "disagree": 0}, "mean_difference": 0.06, "mean_absolute_difference_as_percent_of_the_mean_size": 12.7, "mean_absolute_difference_in_changes_between_members_as_percent_of_their_mean_size": 50.0}, "RPBE against r²SCAN+rVV10": {"on_each_member's_sign": {"agree": 2, "disagree": 0}, "on_each_pair's_order": {"agree": 1, "disagree": 0}, "mean_difference": 0.02, "mean_absolute_difference_as_percent_of_the_mean_size": 14.5, "mean_absolute_difference_in_changes_between_members_as_percent_of_their_mean_size": 57.1}}}]}